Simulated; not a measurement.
{"formula": "Cs3Pu2Br9", "space_group": "P-3m1", "property": "magnetic ordering temperature, exchange couplings and magnons", "method": {"name": "r²SCAN+U (U = 1 eV on Pu) fit to collinear orders' energies, with a classical Monte Carlo", "program": "The DFT code and UppASD 6.0.2", "known_error": "Our tests had too few crystals with such spins to give its error."}, "notes": ["These values belong to the calculated collinear order, which may well not be the real one, and another order would have others.", "The couplings are from the energies of collinear orders, with the relaxed crystal held. 11 runs were made, in cells of up to 28 atoms. The k-meshes have 9 to 18 points. The order's distortion, which is averaged out of the structure, is left out of these runs too. It lowers the calculated order, so the model can understate that order's stability and its ordering temperature.", "The Curie–Weiss temperature is much rougher than an ordering temperature, and can have the wrong sign where couplings compete.", "With the same couplings, quantum spins S would have mean-field and Curie–Weiss temperatures (S + 1)/S times as large as these classical ones.", "With a U the couplings and magnons may still be too strong. Classical spins order too low, which can hide that in the temperature.", "The remaining notes are on the crystal's structure and ground state.", "With spin–orbit coupling a gap in r²SCAN+U is usually too narrow, so it needn't be nearer the real one than the gap without.", "r²SCAN+U can choose the wrong magnetic order, or give one to a crystal that really has none."], "caution": "Some of these results are doubtful; see the notes after them.", "structure": {"cell": {"a": 8.027, "c": 10.081}, "sites": [["Cs", "1a", 0, 0, 0], ["Cs", "2d", "1/3", "2/3", 0.3583], ["Pu", "2d", "1/3", "2/3", 0.8165], ["Br", "3e", 0.5, 0, 0], ["Br", "6i", 0.1643, 0.8357, 0.6693]], "relaxed_in": "r²SCAN+U (U = 1 eV on Pu)", "starting_structure": "a calculated one, made by putting other elements into a structure from the Materials Project or the Crystallography Open Database and relaxing it with the learned potential PET-OMat"}, "values": {"neel_temperature_K": null}, "ground_state": {"method": "r²SCAN+U", "program": "dft", "energy_above_hull_meV_per_atom": 24, "magnetic_order": "antiferromagnetic"}, "notes_on_the_results": {"notes": ["The fit is too poor for any of the figures below to be given as a value. Such a misfit comes from couplings of more than two spins, from orbitals that are filled differently in different orders, or from longer couplings than could be fitted.", "They are fitted to E = −Σ J e·e over pairs of unit vectors, so a positive J favours parallel spins. There are 3 couplings, out to 8.0 Å, which take in those of longer bonds. Of the couplings, 2 are too small to tell from none, and taken as none. The fit misses the energies by 0.46 meV per spin, where those energies span 2.5 meV per spin. The spins are Pu 5.0 μB, by the orders' net moments. Spin–orbit coupling is left out, and the functional describes the f moments of Pu badly, so what follows may be far from the truth.", "The chief couplings in meV, each with the first atom's number of such neighbours and how their spins lie: Pu–Pu −0.70 (3 at 5.93 Å, 67% opposed).", "All of one atom's couplings add up to: Pu +0.70 meV. In such a sum each counts as positive where it favours this order. In the model, parallel spins lie 1.4 meV per spin above this order, with the structure held.", "Cooled in UppASD, the model ends in a spiral or canted state, 0.70 meV per spin below this order. That gain is 66.7% of the cooled state's energy. In that state the Pu–Pu pairs at 5.93 Å that are parallel in this order have a mean cosine of −1.00. The gain is under twice what the fit misses its own energies by, so it doesn't show which state is really lower.", "In a classical Monte Carlo (UppASD) the cooled state orders at 2.8 K, against 8.2 K in mean field. That state isn't the collinear order that was calculated. In one direction its order has next to no stiffness, since its layers or chains are hardly coupled or since couplings cancel, and a lone layer or chain of such spins never quite orders. So the Monte Carlo's figure is only an estimate: the temperature at which the order spreads across the finite sample that was simulated, or across one of its layers. Whether and where the real crystal orders would depend on its anisotropy and on quantum fluctuations, which are left out. The Curie–Weiss temperature is −8.2 K for these classical spins.", "The remaining notes are on the crystal's structure and ground state.", "Another structure of this formula, one from Alexandria in space group R-3c, lies 13 meV per atom below the crystal.", "The ground state's moments on plutonium are the spins alone, without the orbital moments that spin–orbit coupling brings. The real moments on plutonium, and their order, may be quite different, or they may vanish.", "An order of the f orbitals strains the crystal by up to 0.3% and shifts atoms by up to 0.05 Å, which is averaged out in the structure that is given."]}, "run_times": {"this_property": ["r²SCAN+U single point, 6 runs (28 atoms, 12 k-points, spin-polarised): 53 s to 2.9 min each on 16 vCPUs (Intel Xeon), summing to 11 min.", "r²SCAN+U single point, 5 runs (spin-polarised): from 2.1 min to 3.2 min (both of those: 28 atoms, 9 k-points) on 4 vCPUs (Intel Xeon), summing to 13 min.", "UppASD, classical Heisenberg Monte Carlo temperature scan with the model's ground state (4 spins and 6 couplings per cell, supercells of some thousands of spins): 48 s on 16 vCPUs (AMD EPYC).", "Together these used 4.1 vCPU-hours."]}}